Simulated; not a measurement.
{"property": "core-level binding energies and their shifts (XPS)", "surface": "bare Mo(110)", "species": "CF3 (trifluoromethyl radical), adsorbed whole. Its C is bonded to 1 Mo of the surface; 2 of its F are each bonded to 1 Mo of the surface.", "structure_from": "r²SCAN+rVV10 in our DFT code relaxed it, after a search with a learned potential. It's the lowest structure found in which the adsorbate stays whole, and its reactions, which may lead lower, weren't searched for. In that functional it lies at -2.62 eV from the clean slab and the free adsorbate.", "series": ["Core levels after adsorption of CFx on bare Mo(110), changing the number of F", "Core levels after adsorption of CF3 on the close-packed faces of bare metals, changing the metal", "Core levels after adsorption of CF3 on the metals, nitrides and oxides that meet in selective deposition, changing the surface"], "slab": "The slab was cut from the bulk crystal, with 4 atomic layers. The lowest 2 are held at the bulk's places. Here its cell has 64 Mo, C and 3 F in all, on 1.12 nm², which makes 0.89 of the added species per nm².", "definition": "A binding energy is the energy that takes one electron out of that atom's core shell, with the other electrons relaxed and the nuclei held, as in the main line of an X-ray photoelectron spectrum (XPS). It counts from the Fermi level. For a shift from a gas, the clean face's work function is added. A shift is this line less the other, so that a positive one is a higher binding energy. Its initial-state part is the change in the depth of the shell's Kohn–Sham level without a hole, and its final-state part is the rest, which is negative where the hole is better screened. Satellites, multiplets and vibrations are left out.", "method": "Plane-wave PAW DFT in VASP 6.6.1, in r²SCAN, RPBE and PBEsol, all on that one structure, with a cutoff of 450 eV, real-space projectors, Gaussian smearing of 0.15 eV, a Γ-centred 3×3 mesh, and the Coulomb kernel cut off across the vacuum. The PAW files are Mo_sv, C and F. Each energy is the difference of two self-consistent total energies, with and without the hole (ΔSCF). The hole is spherical and has no spin, and the rest of the core is frozen. The runs have no spin. The electron goes to the Fermi level. Our own classical correction, for a charge and its mirror image with the calculated dipole, takes out the repulsion of the hole's periodic images. Charges are Bader's, from critic2, and count the hole's own. They're only a rough guide to a shift, since a hole makes its atom's basin swell, and the border between two atoms of one element moves easily. So a species' gain of Bader electrons overstates what the hole draws from the slab, most of all where its atom is bonded to the surface. A bond here is a distance within about 0.4 Å of the sum of two covalent radii.", "scale": "The calculation gives only differences, so each functional is made to match one measured line of each element, which no shift depends on: F 1s at 694.31 eV in HF gas (as given by Beach, 1985); C 1s at 290.84 eV in CH4 gas (as given by Wang and Chong, 2025); Mo 3d5/2 at 227.9 eV from the Fermi level in molybdenum (as given by the X-Ray Data Booklet).", "known_errors": "Our lab check was on faces of metals, clean and with atoms or small molecules. r²SCAN missed 19 measured shifts of the substrate's own top atoms by 0.07 eV on average, or 20% of their mean size (RPBE by 0.06 eV and PBEsol by 0.06 eV), and by 0.1 at most, and had the right sign in 15 of the 15 of 0.2 eV or more. It missed 34 binding energies by 0.20 eV on average, or 0.05% (RPBE by 0.26 eV and PBEsol by 0.27 eV), and by 0.7 at most. In a change of those from one species or surface to another it missed by 0.29 eV, or 23% of the changes' mean size. That met our own marks. It had no case like this one, with such a species on this sort of substrate, so these values' errors may be larger. On the molecules by which we chose the PAW files, r²SCAN's shifts differed on average from those of all-electron PySCF, whose whole core relaxes, by 0.03 eV for F (3%; 8 molecules; 0.01 eV in the final-state part alone), 0.05 eV for C (1%; 10 molecules; 0.03 eV in the final-state part alone) and 0.17 eV for Mo (3%; 4 molecules; 0.04 eV in the final-state part alone). In tests on Al, Cu or Ru, a line moved by 0.02 eV on average and 0.07 at most with the holes twice as far apart, at the same coverage (6 holes, in PBEsol); by 0.01 eV on average and 0.02 at most with a finer k-mesh (6 holes, in PBEsol); by 0.04 eV on average and 0.14 at most with a cutoff of 600 eV and exact projectors (6 holes, in r²SCAN). At the top of a tall species the holes' distance moved one by 0.11 eV. No thicker slab of a metal was tested. No shift of a surface species from a free molecule was checked against measurements, and such a one also has the error of the face's vacuum level. The lines are for this coverage, and include the field of the species in the other cells. In three PBEsol tests outside metals, a quarter of the coverage moved a line by 0.14 to 0.37 eV, or 14 to 27% of the species' change to the vacuum level. A line also depends on its structure: bonds 0.02 Å shorter moved one molecule's Hf 4f by 0.22 eV.", "substrate": {"about": "Its own lines are of a hole in a supercell of 64 atoms of the bulk crystal, at the slab's calculated lattice. The scales' crystals have lattices of their own, so even a pure metal's line can differ a little from the one that sets its scale.", "binding_energy_eV": {"Mo 3d5/2": {"r²SCAN": 227.9, "RPBE": 227.9, "PBEsol": 227.9}}, "clean_face's_work_function_eV": {"r²SCAN": 4.63, "RPBE": 4.45, "PBEsol": 4.74}, "work_function_with_the_species_in_r²SCAN_eV": 4.76}, "lines": [{"line": "F 1s", "atom": "F1", "which_is": "F in CF3, bonded to C, and to Mo of the surface", "atoms_like_it_with_itself": 2, "bond_lengths_ang": {"C": [1.44], "surface Mo": [2.36]}, "height_over_the_clean_face's_outermost_heavy_atom_ang": 2.3, "binding_energy_eV": {"r²SCAN": 686.36, "RPBE": 686.27, "PBEsol": 686.34}, "shifts": [{"from": "free HF's F bonded to H", "eV": {"r²SCAN": -3.31, "RPBE": -3.6, "PBEsol": -3.23}, "initial-state_part_in_r²SCAN_eV": 1.56, "final-state_part_in_r²SCAN_eV": -4.87}], "in_r²SCAN": {"bader_charge_without_and_with_the_hole_e": [-0.67, -0.01], "species'_gain_of_bader_electrons_with_the_hole": 0.44, "correction_for_the_hole's_images_already_included_eV": -0.02}}, {"line": "C 1s", "atom": "C2", "which_is": "C in CF3, bonded to 3 F, and to Mo of the surface", "atoms_like_it_with_itself": 1, "bond_lengths_ang": {"F": [1.33, 1.44, 1.44], "surface Mo": [2.22]}, "height_over_the_clean_face's_outermost_heavy_atom_ang": 2.1, "binding_energy_eV": {"r²SCAN": 289.75, "RPBE": 289.54, "PBEsol": 289.67}, "shifts": [{"from": "free CH4's C bonded to 4 H", "eV": {"r²SCAN": 3.55, "RPBE": 3.15, "PBEsol": 3.56}, "initial-state_part_in_r²SCAN_eV": 7.0, "final-state_part_in_r²SCAN_eV": -3.45}], "in_r²SCAN": {"bader_charge_without_and_with_the_hole_e": [1.3, 0.65], "species'_gain_of_bader_electrons_with_the_hole": 0.68, "correction_for_the_hole's_images_already_included_eV": -0.01}}, {"line": "F 1s", "atom": "F3", "which_is": "F in CF3, bonded to C", "atoms_like_it_with_itself": 1, "bond_lengths_ang": {"C": [1.33]}, "height_over_the_clean_face's_outermost_heavy_atom_ang": 3.1, "binding_energy_eV": {"r²SCAN": 687.02, "RPBE": 686.96, "PBEsol": 686.98}, "shifts": [{"from": "free HF's F bonded to H", "eV": {"r²SCAN": -2.66, "RPBE": -2.91, "PBEsol": -2.59}, "initial-state_part_in_r²SCAN_eV": 1.46, "final-state_part_in_r²SCAN_eV": -4.12}], "in_r²SCAN": {"bader_charge_without_and_with_the_hole_e": [-0.68, 0.02], "species'_gain_of_bader_electrons_with_the_hole": 0.46, "correction_for_the_hole's_images_already_included_eV": -0.06}}, {"line": "Mo 3d5/2", "atom": "Mo4", "which_is": "surface Mo bonded to 10 Mo, and to F of the species", "atoms_like_it_with_itself": 2, "bond_lengths_ang": {"Mo": "2.67 to 3.16", "species F": [2.36]}, "height_over_the_clean_face's_outermost_heavy_atom_ang": 0.0, "binding_energy_eV": {"r²SCAN": 227.8, "RPBE": 227.78, "PBEsol": 227.8}, "shifts": [{"from": "the substrate's own line", "eV": {"r²SCAN": -0.09, "RPBE": -0.11, "PBEsol": -0.1}, "initial-state_part_in_r²SCAN_eV": 0.06, "final-state_part_in_r²SCAN_eV": -0.15}], "in_r²SCAN": {"bader_charge_without_and_with_the_hole_e": [0.15, -0.28], "correction_for_the_hole's_images_already_included_eV": 0.0}}, {"line": "Mo 3d5/2", "atom": "Mo5", "which_is": "surface Mo bonded to 10 Mo, and to C of the species", "atoms_like_it_with_itself": 1, "bond_lengths_ang": {"Mo": "2.70 to 3.16", "species C": [2.22]}, "height_over_the_clean_face's_outermost_heavy_atom_ang": 0.1, "binding_energy_eV": {"r²SCAN": 227.64, "RPBE": 227.63, "PBEsol": 227.62}, "shifts": [{"from": "the substrate's own line", "eV": {"r²SCAN": -0.25, "RPBE": -0.27, "PBEsol": -0.27}, "initial-state_part_in_r²SCAN_eV": -0.19, "final-state_part_in_r²SCAN_eV": -0.06}], "in_r²SCAN": {"bader_charge_without_and_with_the_hole_e": [0.21, -0.25], "correction_for_the_hole's_images_already_included_eV": 0.0}}], "agreement_of_the_functionals": {"shifts_whose_sign_they_agree_on": 4, "shifts_whose_sign_they_disagree_on": 0, "other_shifts_within_0.1_eV_of_zero_in_one_or_more": 1, "their_mean_span": "0.23 eV, or 12% of the shifts' mean size"}, "clean_face's_top_atoms'_binding_energies_in_r²SCAN_eV": ["Mo bonded to 10 Mo, 0.0 Å deep: 227.71", "Mo bonded to 14 Mo, 2.1 Å deep: 228.03"], "structure": {"about": "In Å, with z along the outward normal. The atoms with lines are numbered, and the rest of the species and the slab's nearest atoms follow.", "cell_ang": [[10.891, 0.0, 0.0], [-3.63, 10.268, 0.0], [0.0, 0.0, 20.0]], "atoms": ["F1 0.00 0.00 0.00", "C2 -0.09 1.42 -0.24", "F3 -0.74 1.87 0.83", "Mo4 0.05 -0.63 -2.28", "Mo5 -0.89 1.98 -2.24", "F 1.27 1.80 0.00", "Mo 1.88 1.96 -2.28", "Mo 0.93 0.69 -4.42", "Mo -0.87 -1.89 -4.44", "Mo -3.59 1.96 -2.31", "Mo -1.77 4.53 -2.31", "Mo 0.95 -3.18 -2.32", "Mo 0.04 3.25 -4.45", "Mo -1.78 0.67 -4.45", "Mo 2.79 -0.62 -2.33", "Mo -2.71 -0.61 -2.33", "Mo 1.85 -1.89 -4.45", "Mo -2.68 3.24 -4.45", "Mo -1.78 -3.19 -2.31", "Mo 0.94 4.55 -2.33"]}, "run_times": ["the ground state of a slab in VASP, in PBEsol and then RPBE and then r²SCAN (68 atoms): 1,568 s on 16 vCPUs (AMD EPYC).", "a core hole of a slab in VASP, in PBEsol and then RPBE and then r²SCAN, 5 runs (68 atoms): 1,732 to 4,070 s each on 16 vCPUs (AMD EPYC, Intel Xeon)."]}